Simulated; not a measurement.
{"formula": "Hf2Pt2GaBi", "space_group": "I-42d", "property": "relaxed structure and formation energy", "method": {"name": "r²SCAN", "program": "dft", "known_error": "On alloys and other crystals with few anions or none in our tests, it missed measured formation enthalpies by 0.05 eV per atom and volumes by 1.5% on average. Its competing phases and elements may have used any of our builds. Put on one zero, their energies agreed within 0.13 meV per atom in nine of ten, but about one magnetic run in fifty ended in another state."}, "notes": ["A learned potential took the relaxation's first steps, and DFT finished it. No distortion of lower symmetry was looked for, except any that an order of spins or orbitals brings, so the crystal may be unstable against one.", "The values with spin–orbit coupling rest on a further run, with no atom moved. All the others leave it out. In our tests on four compounds of Pb, formation energies lay 0.12 eV per atom below measured enthalpies on average without the coupling, and 0.03 below with it.", "The hull is built from a list of measured and predicted phases of these elements, in the same method. Most of those were relaxed by a learned potential and then loosely by DFT, which in a few left the potential's cell as it was.", "In our tests the cohesive energies of 22 transition metals missed by 0.4 eV per atom on average, and a compound carries its elements' errors in proportion.", "Without spin–orbit coupling, which lowers free atoms of Tl, Pb, Bi and Po, the cohesive energy is too high.", "Our list of phases has no other structure of this formula, so none was compared.", "In an intermetallic compound, boride, carbide or silicide of a transition metal, the gap in r²SCAN can be too wide as well as too narrow.", "With spin–orbit coupling a gap in r²SCAN is usually too narrow, so it needn't be nearer the real one than the gap without."], "values": {"formation_energy_eV_per_atom": -0.92, "energy_above_hull_meV_per_atom": 9, "cohesive_energy_eV_per_atom": 5.79, "band_gap_eV": 0.95, "gap_is_direct": true, "least_direct_gap_eV": 0.95, "density_g_per_cm3": 13.5, "volume_Å3_per_atom": 21.04, "magnetic_order": "none", "formation_energy_with_spin_orbit_eV_per_atom": -0.896, "band_gap_with_spin_orbit_eV": 0.83, "least_direct_gap_with_spin_orbit_eV": 0.83, "dimensions_of_bonding": 3, "is_polar": false, "nearest_neighbours_Å": {"Hf–Pt": 2.64, "Pt–Ga": 2.68, "Pt–Bi": 2.79}, "neighbours": {"Hf": "4 Pt (2 at 2.64 and 2 at 2.84 Å), 3 Ga (1 at 3.07 and 2 at 3.17 Å) and 3 Bi (2 at 3.17 and 1 at 3.23 Å)", "Pt": "4 Hf (2 at 2.64 and 2 at 2.84 Å), 2 Ga at 2.68 Å and 2 Bi at 2.79 Å", "Ga": "4 Pt at 2.68 Å and 6 Hf (2 at 3.07 and 4 at 3.17 Å)", "Bi": "4 Pt at 2.79 Å and 6 Hf (4 at 3.17 and 2 at 3.23 Å)"}, "lowest_mixture_of_other_formulas": [{"formula": "HfPtGa", "space_group": "P-62c", "share_of_atoms": 0.5, "formation_energy_eV_per_atom": -1.044, "structure_is_from": "the Materials Project"}, {"formula": "HfPt", "space_group": "Cmcm", "share_of_atoms": 0.333, "formation_energy_eV_per_atom": -1.221, "structure_is_from": "the Materials Project"}, {"formula": "Bi", "share_of_atoms": 0.167}], "energy_above_that_mixture_meV_per_atom": 9}, "structure": {"cell": {"a": 6.331, "c": 12.597}, "sites": [["Hf", "8c", 0, 0, 0.244], ["Pt", "8d", 0.2352, 0.25, 0.125], ["Ga", "4a", 0, 0, 0], ["Bi", "4b", 0, 0, 0.5]], "relaxed_in": "r²SCAN", "before_relaxation": {"source": "a calculated one from the Open Quantum Materials Database", "space_group": "I-42d", "cell": {"a": 6.364, "c": 12.67}, "sites": [["Hf", "8c", 0, 0, 0.2442], ["Pt", "8d", 0.2344, 0.25, 0.125], ["Ga", "4a", 0, 0, 0], ["Bi", "4b", 0, 0, 0.5]]}}, "notes_on_the_results": {"notes": ["The formation energy is relative to hcp Hf, fcc Pt, α-Ga and rhombohedral Bi.", "No moments survive from a start with parallel spins.", "The band gap is direct, at Γ.", "Spin–orbit coupling changes the gap by at most a third, and on average narrows the direct gaps by under a third of the least one, so the bands are taken not to be inverted by it."]}, "run_times": {"relaxation_and_ground_state": ["The learned potential PET-MAD, first guess at the structure, which DFT may not use (12 atoms): 16 s on 4 vCPUs (AMD EPYC).", "r²SCAN single point, 4 runs (12 atoms): from 15 s (75 k-points) to 33 s (6×6×6 k-mesh) on 4 vCPUs (AMD EPYC), summing to 94 s.", "r²SCAN relaxation (12 atoms, 75 k-points, 7 steps): 34 s on 4 vCPUs (AMD EPYC).", "r²SCAN single point with band energies, 2 runs (12 atoms, 5×5×5 k-mesh): 19 s (bands at 3 k-points) and 45 s (bands at 61 k-points) on 4 vCPUs (AMD EPYC).", "r²SCAN+SOC single point with band energies, 2 runs (12 atoms, 75 k-points): 25 s (bands at 8 k-points) and 29 s (with a search for the band edges over many further k-points) on 16 vCPUs (AMD EPYC).", "Together these used 28 vCPU-minutes."]}}